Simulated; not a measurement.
{"formula": "Cs2Te3", "space_group": "Cmc2_1", "property": "large polarons", "method": {"name": "r²SCAN+rVV10, by Fröhlich's model and Feynman's solution of it, from the band masses, the Born charges and the vibrations at Γ, with the response to a field in r²SCAN", "program": "dft", "known_error": "In our tests on six simple semiconductors and halides, the electrons' coupling lay within 20% of the value that follows from measurements in five (listed by Devreese, arXiv:cond-mat/0004497) and was half of it in CuCl (whose measured phonon we took from memory), and holes, edges of d or f bands and compounds of Pb, Bi or Po weren't tested."}, "notes": ["Spin–orbit coupling is left out. Where an edge is made of the levels of Te, other than s levels, it can change that carrier's mass severalfold, and the other values change with the mass.", "Masses are in electron masses, at the polar phonons' energy from each band edge, and α is the Fröhlich coupling. The model leaves out short-range forces, which can trap a carrier whatever its α.", "Here k is in the reciprocal vectors of the cell that is given.", "The remaining notes are on the crystal's structure and ground state.", "Without spin–orbit coupling, a narrow gap in r²SCAN+rVV10 of a compound of Sb, Te, Hg or Tl can be too wide as well as too narrow."], "caution": "Some of these results are doubtful; see the notes after them.", "values": {"electron_frohlich_coupling": null, "electron_polaron_binding_meV": null, "electron_polaron_mass_m_e": null, "hole_frohlich_coupling": null, "hole_polaron_binding_meV": null, "hole_polaron_mass_m_e": null, "mean_longitudinal_polar_phonon_meV": null}, "structure": {"cell": {"a": 8.581, "b": 12.132, "c": 8.567}, "sites": [["Cs", "4a", 0, 0.0802, 0], ["Cs", "4a", 0, 0.4095, 0.2168], ["Te", "4a", 0, 0.2808, 0.6539], ["Te", "8b", 0.2495, 0.3326, 0.8516]], "relaxed_in": "r²SCAN+rVV10", "starting_structure": "a calculated one from the Materials Project"}, "ground_state": {"method": "r²SCAN+rVV10", "program": "dft", "energy_above_hull_meV_per_atom": 0, "magnetic_order": "none"}, "notes_on_the_results": {"notes": ["A polar vibration is so soft that the coupling depends on small errors in the forces. The lowest polar one lies at 27 cm⁻¹, and its kinetic energy is 51% Te and 49% Cs. Adding (2.5 meV)² to the square of each vibration's energy changes the coupling by more than our limit of 8%.", "ε∞ is 7.49 and ε₀ is 10.4, and 1/ε∞ − 1/ε₀, as a mean over directions, is 0.0406. The longitudinal polar modes that screen most lie between 6 and 20 meV. One mean stands for them only roughly. Of all this, only ε∞ counts as a value.", "Electrons, at the zone-boundary point k = (0, 1, 0): the conductivity mass is 0.42, and α uses ⟨√m⟩² = 0.55. Summed over the polar modes, α is 1.17, and with a mean phonon of 12 meV the length √(ħ/2mω) is 24.0 Å. The polaron is bound by 14.2 meV, and its mass is 0.55. With the band's anisotropy, the coupling is taken to add to the polaron's mass as α = 1.47 would in a round band. By direction and band, the masses run from about 0.21 to 4.7 or more, so one mass stands for them only roughly. None of these numbers for the electrons counts as a value, since they rest on that soft vibration.", "Holes, at a point near k = (0.63, 0, 0): the conductivity mass is 1.1, and α uses ⟨√m⟩² = 1.3. Summed over the polar modes, α is 1.70, and with a mean phonon of 12 meV the length √(ħ/2mω) is 16.0 Å. The polaron is bound by 20.7 meV, and its mass is 1.5. With the band's anisotropy, the coupling is taken to add to the polaron's mass as α = 1.91 would in a round band. By direction and band, the masses run from about 0.62 to 5.1 or more, so one mass stands for them only roughly. Another valley at a point near k = (0, 0, 0.32), 0.06 eV further from the gap, is left out. None of these numbers for the holes counts as a value, since they rest on that soft vibration.", "With so narrow a calculated gap, ε∞ and a light band's mass can be far off, and the polarons' values with them."]}, "run_times": {"this_property": ["r²SCAN+rVV10 finite-difference Γ-point phonons with their ground state (10 atoms, 60 k-points): 8 s on one H100 GPU.", "r²SCAN DFPT permittivity and Born charges with their ground state (10 atoms, 60 k-points, 84-point k-mesh for the density and further k-points of its own for the field's response): 3.6 min on 4 vCPUs (AMD EPYC 9R45).", "r²SCAN+rVV10 single point with band energies, 2 runs (10 atoms, 60 k-points): 16 s (bands at 56 k-points) and 18 s (bands at 98 k-points) on 16 vCPUs (AMD EPYC).", "r²SCAN+rVV10 single point with band energies, 3 runs (10 atoms, 60 k-points, bands at 14 k-points): 25 to 32 s each on 4 vCPUs (Intel Xeon), summing to 84 s.", "Together these used 29 vCPU-minutes and 8 s of an H100."]}}